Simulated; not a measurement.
{"formula": "SrCa2TeO6", "space_group": "P2_1/c", "property": "band gap under pressure", "method": {"name": "r²SCAN, from cells of slightly less and more volume with the shape and atoms relaxed, at 0 K", "program": "dft", "known_error": "In our tests of r²SCAN on nine mostly stiff crystals without moments, the gap's dE/d ln V was on average 1.0 eV from the measured one and its dE/dP 7 meV per GPa, though a soft crystal's error per GPa can be many times that."}, "notes": ["The slopes leave out spin–orbit coupling, which can change them.", "The remaining notes are on the crystal's structure and ground state.", "The gap in r²SCAN is typically 20 to 30% too narrow, by our tests."], "structure": {"cell": {"a": 5.635, "b": 5.996, "c": 9.874, "beta": 123.79}, "sites": [["Sr", "2a", 0, 0, 0], ["Ca", "4e", 0.2191, 0.0453, 0.731], ["Te", "2d", 0.5, 0, 0.5], ["O", "4e", 0.1774, 0.1635, 0.4638], ["O", "4e", 0.2505, 0.7403, 0.4053], ["O", "4e", 0.4102, 0.0897, 0.2875]], "relaxed_in": "r²SCAN", "starting_structure": "a calculated one from the Alexandria database"}, "values": {"gap_slope_with_pressure_meV_per_GPa": 64.2, "gap_slope_with_log_volume_eV": -6.86, "least_direct_gap_slope_with_log_volume_eV": -8.12, "hydrostatic_bulk_modulus_GPa": 107}, "ground_state": {"method": "r²SCAN", "program": "dft", "energy_above_hull_meV_per_atom": 61, "band_gap_eV": 4.06, "band_gap_with_spin_orbit_eV": 4.06, "magnetic_order": "none"}, "notes_on_the_results": {"notes": ["With 2% less and more volume (steps of 0.02 in ln V), and the shape and atoms relaxed, the pressure changes by +2.24 and −2.03 GPa, which is a bulk modulus of 107 GPa. Each 1% of volume changes a by 0.28%, b by 0.27% and c by 0.43%, and the angles too.", "The r²SCAN gap changes by +137 meV when squeezed and by −137 meV when stretched, so dE/d ln V is −6.86 eV and dE/dP is 64.2 meV per GPa.", "The least direct gap changes by +163 meV when squeezed and by −162 meV when stretched, so its dE/d ln V is −8.12 eV and its dE/dP is 76.0 meV per GPa."]}, "run_times": {"this_property": ["r²SCAN relaxation in a fixed cell, 9 runs (20 atoms, 140 k-points): from 9 s (1 step) to 22 s (4 steps) on 16 vCPUs (AMD EPYC), summing to 2.6 min.", "r²SCAN single point with band energies, 3 runs (20 atoms, 36 k-points, bands at 56 k-points): 8 to 10 s each on 16 vCPUs (AMD EPYC), summing to 27 s.", "Together these used 49 vCPU-minutes."]}}